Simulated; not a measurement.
{"formula": "Ba2YInS5", "space_group": "Cmc2_1", "property": "surface energy and band edges", "of": {"face": "(1 0 0)", "termination": "Ba2YInS5, with Ba2YInS5 at 2.06 Å beneath it as cut"}, "method": {"name": "r²SCAN+rVV10 on a slab, with HSE06 for the band edges that are marked so", "program": "dft", "known_error": "In our tests on ten faces, ionisation energies were on average 0.4 eV off in HSE06 and 0.8 in r²SCAN, and up to 1.1 and 1.7 too low (MgO), and seven faces' affinities 0.3 and 0.4 eV off on average, and up to 0.9 and 1.2; the surface energy is untested."}, "notes": ["The band edges are the crystal's own, and leave out the face's states in the gap.", "The cut breaks 10.4 Ba–S (3.14 to 3.45 Å), 3.5 Y–S (2.72 to 2.82 Å) and 1.7 In–S (2.49 Å) bonds per nm², for the two new faces together.", "The slab is bare and stoichiometric. A learned potential (PET-OMat) chose its cut and starting positions, from which r²SCAN+rVV10 relaxed it, with its middle held. A reconstruction may have been missed.", "The remaining notes are on the crystal's structure and ground state.", "The gap in r²SCAN+rVV10 is typically 20 to 30% too narrow, by our tests."], "caution": "Some of these results are doubtful; see the notes after them.", "structure": {"cell": {"a": 4.12, "b": 17.97, "c": 12.887}, "sites": [["Ba", "4a", 0, 0.115, 0], ["Ba", "4a", 0, 0.1343, 0.3705], ["Y", "4a", 0, 0.2121, 0.6645], ["In", "4a", 0, 0.4518, 0.2411], ["S", "4a", 0, 0.0508, 0.6323], ["S", "4a", 0, 0.2893, 0.0269], ["S", "4a", 0, 0.3154, 0.3087], ["S", "4a", 0, 0.3581, 0.6821], ["S", "4a", 0, 0.4944, 0.9116]], "relaxed_in": "r²SCAN+rVV10", "starting_structure": "a calculated one from the Alexandria database", "slab": {"atoms": 162, "thickness_A": 18.5, "surface_cell": {"a": 12.89, "b": 17.97, "gamma": 90.0}}}, "values": {"surface_energy_J_per_m2": 1.0, "ionisation_energy_eV": 5.25, "electron_affinity_eV": 3.11, "ionisation_energy_hse06_eV": 5.57, "electron_affinity_hse06_eV": 2.85, "gap_at_face_eV": 1.85, "filled_surface_states_above_valence_top_eV": 0.29, "tensile_surface_stress_averaged_over_directions_N_per_m": 0.0, "outer_atoms_move_out_from_slab_middle_A": {"S": {"least": -0.29, "greatest": 0.25}, "In": -0.3, "Y": -0.43, "Ba": -0.11}}, "ground_state": {"method": "r²SCAN+rVV10", "program": "dft", "energy_above_hull_meV_per_atom": 5, "magnetic_order": "none"}, "notes_on_the_results": {"notes": ["The surface stress isn't converged with thickness: a thinner slab gives 0.2 N/m."]}, "run_times": {"this_property": ["The learned potential PET-OMat, first guess at the structure, which DFT may not use (18 atoms): 14 s on 4 vCPUs (AMD EPYC).", "The learned potential PET-OMat, screening and relaxations of candidate slabs, 4 runs (at most 128 atoms): from 36 s (1 face) to 6.2 min (14 faces) on 16 vCPUs, summing to 9.6 min.", "r²SCAN+rVV10 relaxation in a fixed cell, 4 runs (cell with vacuum): from 38 s (36 atoms, 8 k-points, 6 steps) to 3.4 min (162 atoms, 2 k-points, 7 steps) on 16 vCPUs (Intel Xeon), summing to 7.8 min.", "r²SCAN+rVV10 single point, 11 runs: from 34 s (108 atoms, 1 k-point, cell with vacuum) to 3.8 min (54 atoms, 56 k-points, cell with vacuum) on 16 vCPUs (Intel Xeon), summing to 20 min.", "r²SCAN+rVV10 single point, 5 runs: from 27 s (18 atoms, 30 k-points) to 47 s (36 atoms, 3 k-points, cell with vacuum) on 4 vCPUs (Intel Xeon), summing to 3.2 min.", "r²SCAN+rVV10 single point with band energies, 2 runs (cell with vacuum): 2.4 min (54 atoms, 10 k-points, bands at 21 k-points) and 8.8 min (162 atoms, 4 k-points, bands at 12 k-points) on 16 vCPUs (Intel Xeon).", "r²SCAN+rVV10 single point with band energies, 2 runs (18 atoms, 20 k-points, bands at 1 k-point): 18 to 20 s each on 4 vCPUs (Intel Xeon).", "HSE06 single point, 3 runs: from 35 s (18 atoms, 20 k-points) to 4.1 min (108 atoms, 1 k-point, cell with vacuum) on 16 vCPUs (Intel Xeon), summing to 6.2 min.", "Together these used 15 vCPU-hours.", "These runs were for 4 cuts of its faces together."]}}